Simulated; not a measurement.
{"formula": "BaCuSn2S4", "space_group": "Cmcm", "property": "Mössbauer parameters", "of": {"nucleus": "119Sn"}, "method": {"name": "r²SCAN", "program": "dft", "known_error": "In our tests its isomer shifts missed 27 measured ones by 0.12 mm/s on average, and its splittings were typically a quarter off, and too large for tin(II)."}, "notes": ["The parameters are for atoms at rest. Velocities are for the γ ray of 23.87 keV. The splitting has the sign of eQVzz, for the excited level's tabulated quadrupole moment Q of −132 mb (Stone, IAEA, INDC(NDS)-0833, 2021).", "The isomer shift is against CaSnO₃ or SnO₂, from the density at the nucleus by a straight line that is fitted to the measured shifts of 27 sites. How well it ranks similar crystals hasn't been tested.", "Spin–orbit coupling is left out, which can move the gradients at and beside Sn. In our tests it moved some heavy elements' by next to nothing, and Bi's in Bi₂Se₃ by over half."], "values": {"sites": {"Sn": {"isomer_shift_mm_per_s": 3.36, "quadrupole_splitting_mm_per_s": 0.25, "Vzz_1e21_V_per_m2": -2.96, "asymmetry": 0.46, "Vzz_axis": "at 12° to its shortest bond (to S)"}}}, "structure": {"cell": {"a": 4.085, "b": 13.217, "c": 13.965}, "sites": [["Ba", "4c", 0, 0.1059, 0.25], ["Cu", "4c", 0, 0.8383, 0.25], ["Sn", "8f", 0, 0.3675, 0.0546], ["S", "4a", 0, 0, 0], ["S", "4c", 0, 0.4208, 0.25], ["S", "8f", 0, 0.2695, 0.6164]], "relaxed_in": "r²SCAN", "starting_structure": "a calculated one from the Alexandria database"}, "ground_state": {"method": "r²SCAN", "program": "dft", "energy_above_hull_meV_per_atom": 76, "magnetic_order": "none"}, "notes_on_the_results": {"notes": ["By Löwdin's projections, Sn's valence shell holds 1.74 s and 1.70 p electrons, of which the p orbital along the axis of Vzz holds 0.58 electrons, and the two across it 0.56 each on average. These counts move charge from anions to cations, so they compare only between sites with like neighbours, and to about 0.03 electron. In our tests an imbalance of under 0.2 electron followed the gradient poorly. In a few test crystals an s electron was worth about +3.6 mm/s of shift, and a p electron −0.4."]}, "run_times": {"this_property": ["r²SCAN single point with electric field gradients, 2 runs (16 atoms): 15 s (240 k-points) and 27 s (576 k-points) on 16 vCPUs (AMD EPYC).", "r²SCAN single point (16 atoms, 240 k-points): 20 s on 16 vCPUs (AMD EPYC).", "Together these used 17 vCPU-minutes."]}}